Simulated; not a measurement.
{"formula": "Cu2(OH)3Cl", "space_group": "P2_1/c", "property": "effective masses", "method": {"name": "r²SCAN without spin–orbit coupling or phonons, as the bare bands' conductivity masses, averaged over each edge's carriers at 300 K", "program": "The DFT code and BoltzTraP2 26.3.1"}, "notes": ["A carrier's mass is the harmonic mean over directions.", "The distance to the next band is the least at one k-point, among the states within 0.1 eV of the edge.", "The moments are held in their order, which a real crystal may have lost at 300 K. Another order, even of nearly the same energy, can halve or double a heavy mass.", "Values are capped at 50 mₑ. A heavier mass is only rough, and the interpolation's noise can make it far too light.", "Coordinates of k are in the reciprocal axes of the conventional cell.", "The remaining notes are on the crystal's structure and ground state.", "r²SCAN can choose the wrong magnetic order, or give one to a crystal that really has none."], "caution": "Some of these results are doubtful; see the notes after them.", "structure": {"cell": {"a": 6.155, "b": 6.86, "c": 10.025, "beta": 116.94}, "sites": [["Cu", "2a", 0, 0, 0], ["Cu", "2b", 0.5, 0, 0], ["Cu", "4e", 0.0095, 0.2315, 0.2523], ["O", "4e", 0.1414, 0.5222, 0.7239], ["O", "4e", 0.2175, 0.6743, 0.46], ["O", "4e", 0.2658, 0.2104, 0.9478], ["H", "4e", 0.3046, 0.185, 0.5207], ["H", "4e", 0.2665, 0.7124, 0.0272], ["H", "4e", 0.3199, 0.5232, 0.7695], ["Cl", "4e", 0.3115, 0.5083, 0.1877]], "relaxed_in": "r²SCAN", "starting_structure": "a measured one from the Crystallography Open Database"}, "values": {"electron_mass_mₑ": 25, "electron_masses_by_direction_mₑ": {"at 22° from the normal to the bc plane": 18, "along b": 28, "at 2° from [10−1]": 33}, "electron_density_of_states_mass_mₑ": 17, "effective_density_of_conduction_states_at_300_K_per_cm3": 1.8e+21, "conduction_bottom_at": "near k = (0.42, 0.18, −0.39)", "distance_to_the_next_conduction_band_of_its_spin_eV": 0.0, "hole_mass_mₑ": 5.9, "hole_masses_by_direction_mₑ": {"along a": 2.1, "normal to the ab plane": "over 50", "along b": "over 50"}, "hole_density_of_states_mass_mₑ": 9.6, "effective_density_of_valence_states_at_300_K_per_cm3": 7.5e+20, "valence_top_at": "near k = (0, 0.38, 0.25)", "distance_to_the_next_valence_band_of_its_spin_eV": 0.17}, "ground_state": {"method": "r²SCAN", "program": "dft", "energy_above_hull_meV_per_atom": 0, "magnetic_order": "antiferromagnetic"}, "notes_on_the_results": {"notes": ["The conduction band comes within 0.02 eV of its bottom at a point near k = (0.44, 0.17, −0.37) too.", "Holes, whose edge lies at a point near k = (0, 0.38, 0.25): 2.08 mₑ along a, 59 normal to the ab plane and 110 along b, with a harmonic mean of 5.91. Their density-of-states mass, with all bands and valleys, is 9.62 mₑ. At the edge's own wavevector, the next band of its spin lies 0.35 eV lower. Among the states within 0.1 eV of the edge, that vertical distance falls to about 0.17 eV.", "HSE06 puts the conduction bottom at zone-boundary point k = (0.5, 0.5, −0.5), so the electrons' masses may differ from these.", "HSE06 puts the valence top at zone-boundary point k = (0, 0.5, 0.5), so the holes' masses may differ from these.", "The gap of these bands, 1.20 eV, is well under HSE06's, 3.84, but HSE06 can overstate the gaps of such compounds, so either may be the nearer.", "The remaining notes are on the crystal's structure and ground state.", "Without a U, the gap in r²SCAN of a compound with moments on an open d shell can be several times too narrow."], "on_the_method": {"known_error": "We have no test on magnets or on bands as narrow as its electrons' and holes', whose masses depend strongly on the functional, and whose real carriers often hop as small polarons."}}, "run_times": {"this_property": ["r²SCAN single point with band energies, 6 runs (36 atoms, 96 k-points, spin-polarised): from 15 s (bands at 2 k-points) to 4.0 min (bands at 320 k-points) on 16 vCPUs, summing to 13 min.", "BoltzTraP2, band interpolation and Boltzmann transport (36 atoms, 18 bands, 389 irreducible k-points): 8 s on 4 vCPUs (AMD EPYC).", "Together these used 3.6 vCPU-hours."]}}